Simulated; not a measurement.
{"material": "amorphous SiO₂/largely crystalline HfO₂ with an oxide layer of Te", "family": "dipole layers between amorphous silica and largely crystalline hafnia", "design": {"dopant": "Te", "codopant": null, "share": 50}, "added_cations_1e14_per_cm2": {"Te": 7.26}, "method": "Learned potentials made this structure. NEP89 quenched the two films, and PET-MAD relaxed them, and then, with every mass set to 25 u, melted the middle of the stack at 5000 K, held it at 3200 K for 4.5 ps, cooled it to 1400 K in 9 ps and then to 100 K, and relaxed it. r²SCAN at 500 eV (PAW, Γ point, dipole correction) then relaxed it for up to 12 steps, towards 0.12 eV/Å. Atoms tagged 0 stayed where the potentials put them, and those tagged 2 moved as one body. The undoped stacks' and crystalline oxides' values were calculated beforehand in the DFT code, with the same PAW files. A threshold shift is the vacuum step of a blank, which is the same stack with a layer of HfO₂, less this stack's.", "check_against_measurements": "This method missed its check: for six elements, differences between mean shifts were 0.32 V off, where 0.25 was allowed and predicting no change gives 0.44. That supports a large change's direction, and not its size. The other quantities are unchecked. No measured shift was compared for Te.", "limits": "There is no silicon channel, gate metal or fixed charge, and the layer was put at the interface by hand. The potentials have no explicit long-range electrostatics. PET-MAD's energies favour large dipoles more than r²SCAN's do, so it probably exaggerates differences between layers. The slab's free faces can set its gap. The melt's height is fixed by an assumed volume for each oxide, which the added thickness mostly repeats.", "note": "This is one small glass. Its step scatters from glass to glass by 0.6 to 1.2 V, depending on the layer, so only the mean of many is a prediction. A state's shares are as the DFT code divides it among the atoms, and another division would give other shares.", "zero_of_the_shifts": "The blank only adds HfO₂ to HfO₂, which should shift nothing, yet its vacuum step lies 0.26 ± 0.05 V from that of the stack with no layer, for an unknown cause. So the zero of these shifts is unsure by about that much, and those from the blank were mostly more negative than the measured ones.", "threshold_shift_of_all_cells_V": {"mean": -0.907, "standard_error": 0.072, "cells": 128, "mean_from_the_stack_with_no_layer": -0.642}, "r2SCAN": {"vacuum_step_hafnia_less_silica_eV": -1.436, "slab_gap_eV": 3.449, "highest_filled_state_shares": {"O": 0.8, "Si": 0.01, "Hf": 0.01, "Te": 0.19}, "lowest_empty_state_shares": {"O": 0.48, "Si": 0.02, "Hf": 0.02, "Te": 0.48}, "threshold_shift_V": 0.662, "largest_force_left_eV_per_angstrom": 0.132, "dopants": {"Te": {"effective_coordination_number": 3.32, "oxygen_bond_angstrom": 1.927, "share_of_its_oxygens_on_Si": 0.35, "share_of_its_oxygens_on_Hf": 0.46}}, "Si_O_Si_bridges": 43, "oxygens_on_one_Si": 10, "O_O_bonds": 0}, "structure_from_the_learned_potentials": {"cell_angstrom": [10.5, 10.5, 30.0], "elements": "O O O O O O Si O O O O Si O Si O O O O O O Si Si O O O Si O O Si Si O O Si O O O Si Si O O O Si O Si O Si O O O O O Si Si Si O O Si Si O Si O Si O Si O O O Si O O O Si O O O Hf O O O Hf Hf Hf O O O Hf Hf O O O O O O O O O O O Hf O O Hf O Hf O Hf O O Hf Hf O O Hf O O Hf Hf Hf O O O O O Hf Hf Hf O O O O O O Hf O O O Hf Hf O O Hf Hf O O O Te O O O Te O O Te Te O Te O Te Te O O O O O Te O O O", "tags": "100011010110110101000100011010111101001101001011100110001101101100100010121122221211212212122221111112212112212121122112222121111212211211122212111111111111111111111111", "positions_angstrom": [[10.006, 4.297, 12.268], [0.661, 9.747, 8.148], [6.392, 0.08, 5.883], [7.056, 6.276, 7.773], [1.377, 2.699, 11.344], [6.71, 4.047, 9.496], [3.548, 4.322, 8.395], [1.902, 0.667, 12.888], [1.014, 5.761, 5.525], [2.419, 8.738, 10.257], [7.644, 7.514, 12.602], [2.032, 4.522, 5.824], [4.065, 6.994, 11.355], [6.398, 9.984, 9.812], [0.21, 8.219, 6.03], [8.547, 2.214, 9.492], [8.786, 9.761, 6.873], [3.528, 5.398, 9.549], [6.623, 9.384, 8.298], [3.448, 2.837, 9.042], [7.683, 5.137, 8.704], [3.834, 8.569, 11.091], [4.848, 4.446, 7.426], [6.923, 8.059, 5.948], [3.56, 4.6, 5.172], [10.31, 6.047, 9.492], [4.678, 4.439, 11.714], [0.083, 6.417, 7.937], [1.701, 9.952, 9.415], [8.781, 2.547, 7.898], [7.587, 9.506, 10.799], [2.133, 5.146, 11.817], [3.012, 8.266, 13.75], [8.422, 5.242, 14.721], [0.452, 0.403, 5.77], [4.557, 2.006, 12.761], [10.4, 6.648, 6.326], [6.131, 1.59, 6.451], [0.509, 4.633, 9.831], [2.251, 1.343, 19.247], [1.228, 3.154, 5.375], [0.853, 4.216, 11.378], [7.602, 1.926, 7.01], [0.953, 1.858, 6.336], [0.299, 7.074, 10.653], [5.069, 4.354, 5.819], [8.686, 5.892, 9.746], [5.03, 9.3, 10.323], [5.832, 4.081, 13.985], [2.431, 1.623, 6.946], [10.278, 2.245, 7.39], [0.854, 1.248, 11.773], [7.072, 2.549, 10.165], [3.51, 1.493, 8.138], [5.62, 2.829, 5.499], [5.017, 1.381, 7.604], [8.2, 8.989, 12.215], [5.492, 3.345, 12.593], [8.871, 6.285, 5.84], [3.587, 5.474, 11.16], [0.847, 0.323, 10.46], [7.275, 6.494, 6.181], [7.941, 2.223, 14.421], [0.272, 7.669, 12.191], [2.263, 4.556, 7.436], [8.531, 4.134, 7.766], [6.286, 1.129, 9.895], [10.399, 9.663, 6.703], [6.222, 5.468, 5.426], [3.064, 0.186, 8.947], [1.672, 7.902, 12.921], [7.186, 9.444, 6.762], [7.87, 10.134, 13.37], [4.037, 10.263, 24.815], [7.537, 9.266, 20.96], [9.211, 8.086, 20.646], [9.273, 2.617, 22.814], [7.533, 7.823, 24.77], [7.539, 10.266, 24.818], [5.784, 3.864, 24.398], [5.801, 2.909, 20.618], [7.536, 1.206, 23.293], [5.245, 8.409, 16.518], [7.732, 4.006, 20.456], [4.034, 2.57, 24.765], [0.421, 0.233, 19.272], [4.039, 6.451, 23.292], [9.286, 0.087, 23.004], [0.624, 9.227, 20.678], [4.033, 5.014, 24.823], [4.027, 9.324, 21.017], [2.279, 2.61, 22.813], [0.539, 5.01, 24.828], [9.281, 7.864, 22.812], [5.788, 0.088, 23.001], [5.924, 5.668, 16.004], [0.354, 4.011, 20.566], [5.723, 6.793, 19.178], [2.301, 2.782, 20.662], [7.47, 6.726, 21.145], [3.617, 6.401, 17.011], [5.788, 9.116, 24.39], [5.782, 2.614, 22.81], [4.079, 5.465, 19.523], [7.534, 5.015, 24.827], [9.254, 2.705, 20.75], [5.654, 4.276, 19.046], [0.529, 2.568, 24.768], [9.283, 3.865, 24.402], [5.804, 8.135, 20.727], [5.788, 5.335, 23.008], [4.033, 1.528, 21.116], [7.536, 6.454, 23.298], [4.061, 6.73, 21.156], [9.851, 1.328, 12.392], [2.29, 9.112, 24.391], [0.54, 6.448, 23.295], [7.48, 0.158, 19.388], [4.037, 4.013, 20.957], [2.295, 7.86, 22.806], [7.528, 2.572, 24.771], [4.043, 7.821, 24.763], [9.287, 5.338, 23.016], [2.374, 8.19, 20.702], [4.036, 1.202, 23.29], [3.138, 8.454, 17.013], [0.578, 6.641, 21.039], [7.528, 1.494, 21.134], [0.525, 1.518, 21.161], [0.544, 7.819, 24.762], [2.352, 4.269, 19.134], [2.287, 5.332, 23.005], [9.287, 9.117, 24.396], [2.351, 6.745, 19.258], [8.007, 4.903, 17.398], [0.537, 10.259, 24.821], [7.378, 5.579, 19.194], [4.109, 0.233, 19.437], [5.786, 1.531, 19.202], [2.284, 0.084, 23.002], [0.535, 1.2, 23.295], [2.285, 3.864, 24.398], [2.47, 3.03, 14.483], [5.788, 7.863, 22.806], [9.126, 6.691, 19.212], [3.229, 1.447, 14.067], [0.551, 10.251, 17.326], [2.712, 9.232, 18.862], [5.772, 9.513, 19.228], [9.154, 0.87, 14.149], [3.834, 6.861, 14.155], [9.186, 9.496, 19.139], [0.748, 5.538, 19.348], [5.732, 10.19, 16.214], [9.828, 8.971, 12.056], [8.512, 5.608, 12.784], [10.051, 6.62, 13.213], [7.212, 4.166, 15.777], [10.17, 8.677, 16.602], [10.208, 9.164, 14.839], [1.253, 7.648, 16.8], [6.822, 2.878, 11.74], [7.263, 0.02, 17.262], [3.852, 9.128, 12.641], [4.109, 5.456, 15.427], [4.165, 0.139, 17.255], [9.295, 1.533, 19.139], [2.87, 9.098, 15.11]]}, "structure_after_r2SCAN": {"cell_angstrom": [10.5, 10.5, 30.0], "elements": "O O O O O O Si O O O O Si O Si O O O O O O Si Si O O O Si O O Si Si O O Si O O O Si Si O O O Si O Si O Si O O O O O Si Si Si O O Si Si O Si O Si O Si O O O Si O O O Si O O O Hf O O O Hf Hf Hf O O O Hf Hf O O O O O O O O O O O Hf O O Hf O Hf O Hf O O Hf Hf O O Hf O O Hf Hf Hf O O O O O Hf Hf Hf O O O O O O Hf O O O Hf Hf O O Hf Hf O O O Te O O O Te O O Te Te O Te O Te Te O O O O O Te O O O", "tags": "100011010110110101000100011010111101001101001011100110001101101100100010121122221211212212122221111112212112212121122112222121111212211211122212111111111111111111111111", "positions_angstrom": [[9.968, 4.335, 12.223], [0.661, 9.747, 8.148], [6.392, 0.08, 5.883], [7.056, 6.276, 7.773], [1.362, 2.722, 11.364], [6.704, 4.049, 9.486], [3.548, 4.322, 8.395], [1.81, 0.666, 12.885], [1.014, 5.761, 5.525], [2.392, 8.76, 10.261], [7.622, 7.551, 12.58], [2.032, 4.522, 5.824], [4.053, 7.02, 11.333], [6.374, 9.997, 9.795], [0.21, 8.219, 6.03], [8.536, 2.216, 9.49], [8.786, 9.761, 6.873], [3.504, 5.424, 9.523], [6.623, 9.384, 8.298], [3.448, 2.837, 9.042], [7.683, 5.137, 8.704], [3.809, 8.595, 11.084], [4.848, 4.446, 7.426], [6.923, 8.059, 5.948], [3.56, 4.6, 5.172], [10.307, 6.042, 9.479], [4.666, 4.479, 11.669], [0.083, 6.417, 7.937], [1.691, 9.97, 9.408], [8.781, 2.547, 7.898], [7.562, 9.523, 10.769], [2.118, 5.167, 11.807], [2.946, 8.257, 13.712], [8.363, 5.259, 14.603], [0.452, 0.403, 5.77], [4.418, 2.015, 12.634], [10.4, 6.648, 6.326], [6.131, 1.59, 6.451], [0.512, 4.632, 9.815], [2.201, 1.544, 18.934], [1.228, 3.154, 5.375], [0.835, 4.236, 11.371], [7.602, 1.926, 7.01], [0.953, 1.858, 6.336], [0.299, 7.09, 10.608], [5.069, 4.354, 5.819], [8.686, 5.89, 9.743], [5.003, 9.324, 10.315], [5.713, 4.002, 13.952], [2.431, 1.623, 6.946], [10.278, 2.245, 7.39], [0.804, 1.271, 11.745], [7.054, 2.546, 10.144], [3.51, 1.493, 8.138], [5.62, 2.829, 5.499], [5.017, 1.381, 7.604], [8.176, 9.026, 12.186], [5.41, 3.318, 12.52], [8.871, 6.285, 5.84], [3.561, 5.506, 11.131], [0.833, 0.37, 10.42], [7.275, 6.494, 6.181], [7.929, 2.283, 14.328], [0.229, 7.695, 12.134], [2.263, 4.556, 7.436], [8.531, 4.134, 7.766], [6.262, 1.138, 9.859], [10.399, 9.663, 6.703], [6.222, 5.468, 5.426], [3.064, 0.186, 8.947], [1.636, 7.888, 12.857], [7.186, 9.444, 6.762], [7.837, 10.2, 13.305], [4.015, 10.411, 24.523], [7.499, 9.402, 20.678], [9.185, 8.244, 20.377], [9.252, 2.765, 22.522], [7.511, 7.971, 24.478], [7.517, 10.414, 24.526], [5.762, 4.012, 24.106], [5.794, 3.071, 20.352], [7.514, 1.354, 23.001], [4.928, 8.551, 16.639], [7.698, 4.143, 20.221], [4.013, 2.718, 24.473], [0.411, 0.354, 18.952], [4.018, 6.599, 23.0], [9.264, 0.235, 22.712], [0.61, 9.375, 20.393], [4.012, 5.162, 24.531], [3.984, 9.492, 20.714], [2.258, 2.758, 22.52], [0.518, 5.158, 24.536], [9.259, 8.012, 22.52], [5.766, 0.236, 22.708], [5.872, 5.682, 15.843], [0.254, 4.176, 20.206], [5.718, 6.951, 18.916], [2.268, 2.939, 20.377], [7.452, 6.87, 20.872], [3.532, 6.204, 16.867], [5.767, 9.264, 24.098], [5.76, 2.762, 22.518], [4.069, 5.608, 19.212], [7.512, 5.163, 24.535], [9.23, 2.819, 20.451], [5.652, 4.435, 18.764], [0.508, 2.716, 24.476], [9.261, 4.013, 24.11], [5.754, 8.305, 20.44], [5.766, 5.483, 22.716], [3.991, 1.686, 20.809], [7.514, 6.602, 23.006], [4.008, 6.882, 20.858], [9.789, 1.358, 12.325], [2.268, 9.261, 24.098], [0.518, 6.596, 23.003], [7.451, 0.294, 19.101], [4.026, 4.16, 20.662], [2.274, 8.008, 22.514], [7.507, 2.72, 24.478], [4.021, 7.969, 24.471], [9.266, 5.486, 22.723], [2.368, 8.361, 20.415], [4.014, 1.35, 22.998], [2.87, 8.206, 16.944], [0.631, 6.768, 20.712], [7.531, 1.621, 20.862], [0.501, 1.671, 20.872], [0.523, 7.967, 24.47], [2.307, 4.484, 18.933], [2.266, 5.48, 22.713], [9.265, 9.265, 24.103], [2.365, 6.997, 18.88], [8.051, 4.996, 17.221], [0.516, 10.408, 24.529], [7.354, 5.726, 18.983], [4.088, 0.444, 19.095], [5.82, 1.706, 18.956], [2.262, 0.232, 22.71], [0.513, 1.348, 23.003], [2.264, 4.012, 24.106], [2.432, 3.025, 14.444], [5.767, 8.011, 22.514], [9.127, 6.822, 18.968], [3.171, 1.448, 14.008], [0.418, 10.245, 17.044], [2.658, 9.456, 18.533], [5.726, 9.698, 18.972], [9.122, 0.92, 14.086], [3.806, 6.872, 14.114], [9.16, 9.628, 18.892], [0.698, 5.698, 19.015], [5.618, 10.188, 16.048], [9.797, 8.998, 11.966], [8.474, 5.639, 12.694], [9.999, 6.641, 13.139], [7.194, 4.203, 15.694], [9.933, 8.704, 16.411], [10.033, 9.124, 14.651], [0.941, 7.575, 16.66], [6.762, 2.858, 11.714], [7.226, 0.008, 16.995], [3.806, 9.147, 12.64], [4.092, 5.365, 15.232], [4.338, 0.687, 16.995], [9.285, 1.659, 18.829], [2.712, 9.021, 15.093]]}, "run_times": ["melt and quench of 2 cells with the learned potential PET-MAD, 64 runs (168 atoms): 2,813 to 6,024 s each on 4 vCPUs (AMD EPYC, Intel Xeon).", "r²SCAN relaxation, 128 runs (168 atoms): 122 to 810 s each on 16 vCPUs (AMD EPYC, Intel Xeon).", "HSE06 single point, 4 runs (168 atoms): 427 to 714 s each on 16 vCPUs (AMD EPYC, Intel Xeon)."]}